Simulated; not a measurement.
{"formula": "La6BiP2S3", "space_group": "C2/m", "property": "electric field gradients and quadrupole couplings", "method": {"name": "r²SCAN+rVV10", "program": "dft", "known_error": "In our tests on 74 crystals, 83 quadrupole couplings of various elements lay typically 10% from the measured ones, and within 25% four times in five, though small ones can be far off."}, "notes": ["The gradients are for atoms at rest. Vzz is the tensor's principal value of largest size. A coupling is the size of eQVzz/h, for the isotope's tabulated quadrupole moment Q (Stone, IAEA, INDC(NDS)-0833, 2021, and for Bi arXiv:2503.19488). A site's number counts its element's sites in the structure's order. The gradients are calculated with harder PAW data than usual, which can change the gradients at elements other than Bi by about a tenth.", "Spin–orbit coupling is left out, which can move the gradients at and beside Bi. In our tests it moved some heavy elements' by next to nothing, and Bi's in Bi₂Se₃ by over half."], "caution": "Some of these results are doubtful; see the notes after them.", "structure": {"cell": {"a": 18.623, "b": 4.285, "c": 8.584, "beta": 102.59}, "sites": [["La", "4i", 0.1686, 0, 0.5799], ["La", "4i", 0.174, 0, 0.095], ["La", "4i", 0.4972, 0, 0.729], ["Bi", "2a", 0, 0, 0], ["P", "4i", 0.3319, 0, 0.6646], ["S", "2c", 0, 0, 0.5], ["S", "4i", 0.3354, 0, 0.1672]], "relaxed_in": "r²SCAN+rVV10", "starting_structure": "a calculated one from the Alexandria database"}, "values": {"sites": {"La1": {"Vzz_1e21_V_per_m2": 0.92, "asymmetry": 0.3, "isotope": "139La", "quadrupole_coupling_size_MHz": 4.57, "highest_NQR_line_MHz": 0.971}, "La2": {"Vzz_1e21_V_per_m2": -2.28, "asymmetry": 0.3, "isotope": "139La", "quadrupole_coupling_size_MHz": 11.3, "highest_NQR_line_MHz": 2.41}, "La3": {"Vzz_1e21_V_per_m2": 2.02, "asymmetry": 0.98, "isotope": "139La", "quadrupole_coupling_size_MHz": 10.1, "highest_NQR_line_MHz": 1.93}, "Bi": {"Vzz_1e21_V_per_m2": -4.12, "asymmetry": 0.34, "Vzz_axis": "at 60° to its shortest bond (to La)", "isotope": "209Bi", "quadrupole_coupling_size_MHz": 42.1, "highest_NQR_line_MHz": 6.95}, "P": {"Vzz_1e21_V_per_m2": 0.53, "asymmetry": 0.07}, "S1": {"Vzz_1e21_V_per_m2": 1.59, "asymmetry": 0.54, "isotope": "33S", "quadrupole_coupling_size_MHz": 2.67, "highest_NQR_line_MHz": 1.4}, "S2": {"Vzz_1e21_V_per_m2": -1.26, "asymmetry": 0.09, "isotope": "33S", "quadrupole_coupling_size_MHz": 2.11, "highest_NQR_line_MHz": 1.06}}}, "ground_state": {"method": "r²SCAN+rVV10", "program": "dft", "energy_above_hull_meV_per_atom": 55, "magnetic_order": "none"}, "notes_on_the_results": {"notes": ["At Bi, a coarser mesh of k-points changes the gradient by 8%.", "By Löwdin's projections, Bi's p orbital along the axis of Vzz holds 1.26 electrons, and the two across it 1.26 each on average. These counts move charge from anions to cations, so they compare only between sites with like neighbours, and to about 0.03 electron. In our tests an imbalance of under 0.2 electron followed the gradient poorly.", "At La1, La2, La3, P, S1 and S2, a coarser mesh of k-points may change the gradient by up to a quarter, or by 0.04 × 10²¹ V/m² where it is small.", "Where the asymmetry is near 1, Vzz's sign and axis say little."]}, "run_times": {"this_property": ["r²SCAN+rVV10 single point with electric field gradients, 2 runs (12 atoms, 800 eV cutoff): 43 s (288 k-points) and 69 s (648 k-points) on 16 vCPUs (AMD EPYC).", "r²SCAN+rVV10 single point (12 atoms, 288 k-points): 15 s on 16 vCPUs (AMD EPYC).", "Together these used 34 vCPU-minutes."]}}